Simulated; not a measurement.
{"step": "CH3OH* → CH2OH* + H*", "covered_by": "PF3*, 3 in the cell, or 2.9 a nm²", "face": "Ru(0001)", "about": "Part of a network of reactions for the thermal atomic layer deposition of Ru on itself. The slab was cut from the crystal at rev-vdW-DF2's lattice (a = 2.711, c = 4.276 Å), and is 6.4 Å thick, with its lowest 50% of atoms held. In rev-vdW-DF2's tests of this slab with Cl, CO and an adatom, a finer k-mesh than the energies' moved an energy of adsorption by up to 0.01 eV (0.5%), a wider cell (where the site was the same) by 0.01 eV (0.6%), and more held layers by 0.07 eV (3.3%), where the percentages are of those energies' mean size.", "method": "Plane-wave PAW DFT in our DFT code. rev-vdW-DF2 made the structures and vibrations, from starts that learned potentials proposed, and r²SCAN+rVV10, optB88-vdW and RPBE are single points on those structures. optB88-vdW is close kin to rev-vdW-DF2, so their agreement shows little. RPBE has no dispersion, so it binds large fragments too weakly, to the slab and to each other. A star marks what is adsorbed. Energies are electronic, with no zero-point energy unless they say so. PET-MAD ran with D3 dispersion. The slab is Ru64, with its lowest 32 atoms held, in a cell of 1.02 nm² by 22.5 Å, with a dipole correction. Its k-mesh is 2×2 shifted for structures and 3×3 shifted for energies, which are extrapolated from a Gaussian smearing of 0.2 eV. Each energy had a search for lower electronic states. rev-vdW-DF2's also tested for a magnet, and the other methods have spin only where it found one. In a bond or a structure the slab's atoms are marked (s) and the layer's (l), and z is from the slab's highest atom under the layer alone. Atoms count as bonded within 1.22 times the sum of their covalent radii plus 0.1 Å, and hollows of different stacking aren't told apart. Wavenumbers are with the slab held still, so by the reduced mass the stretch of a bond to one of its atoms is too low, by up to about half where that atom is much the lighter. The layer is held still too, so the stretch of a heavy atom's bond to one of its light atoms can be several times too low. The layer's copies are spectators, and whatever the equation names is added to them. Every structure has that same count, which stay whole on the slab but are arranged anew, and its energy is taken against the layer alone, as its own search arranged it, which needn't be the lowest way. What is added can squeeze the spectators into the rest of a small cell, which can cost more than on a wide face at this coverage. Only a metal atom that is added, bare or in a complex, may bond to spectators, and not if one of its ligands is their like. Any other bond to one counts as another species, and so as another step. Whether such a layer would form, or last at a process's temperature, isn't tested here. Each reactant and product is at its lowest found, in a cell of its own with the whole layer.", "the_layer_alone_in_rev-vdW-DF2": {"copies_by_their_bonds": {"P to 1 Ru": 3}}, "search": "The learned potential PET-MAD began 18 scans and 40 guesses with the bonds half made, tried tops in 112 further arrangements of the spectators, and refined the lowest. DFT tried 3 of its lowest paths, and a lower one may exist. Moves between sites, of the spectators too, are taken to be faster than the step.", "known_errors": ["Against 15 barriers of small molecules on Ru, Rh, Ir and NiAl, derived from measurements (three are those of functionals that match molecular beams, one of them RPBE), the mean absolute error was 0.41 eV (46% of the mean size) in rev-vdW-DF2, 0.50 (55%) in r²SCAN+rVV10, 0.35 (39%) in optB88-vdW and 0.16 (18%) in RPBE. On average rev-vdW-DF2 put the 7 from the gas 0.56 eV (77%) too low, the 5 splittings on the surface 0.29 eV (31%) too low and the 3 recombinations 0.28 eV (22%) too high. In rev-vdW-DF2, 29 differences between them of over 0.2 eV (0.87 on average) were 58% off, and 86% had the right sign. So rev-vdW-DF2 missed our pass mark (0.2 eV and 25%, with differences under 50% off and 85% right in sign). RPBE met it. Trends between faces are barely tested. No measured case had a halogen, a precursor or a large ligand, or was on Mo or a silicide.", "That check is of clean faces. Among spectators only two values were checked, water's binding among O on Ru and CO's barrier to burning among O on Rh (with 0.44 of a layer, against the measured 0.5), and the mean absolute error was 0.18 eV (20% of the mean size) in rev-vdW-DF2, 0.33 (37%) in r²SCAN+rVV10, 0.18 (21%) in optB88-vdW and 0.27 (30%) in RPBE. These are too few for a pass.", "A lower arrangement may exist. A fragment that is no step's reactant has seldom had such a start.", "Of 161 random states and tops on covered faces, a search twice as long from another seed found one lower by over 0.1 eV for 29 (18%), by 1.12 eV at most, and only a higher one for 25. It found one for 1 of the 2 that had none.", "In 14 random cases with no spin in the narrower cells, VASP's r²SCAN+rVV10 gave the saddles' heights over their two ends within 0.008 eV of this program's on average (1.0% of their mean size), and 0.04 eV at worst."], "outcome": "The top is a saddle that was converged on DFT's forces, with a negative curvature along its mode. DFT relaxations from its two sides gave the structures before and after it. Those could stop at 0.05 eV/Å, so either may be a shelf and no true minimum.", "top_above_the_reactants_eV": {"covered": {"rev-vdW-DF2": 0.71, "r²SCAN+rVV10": 0.69, "optB88-vdW": 0.83, "RPBE": 0.98, "range": "0.29 eV, 36% of their mean size (0.14 eV without RPBE)"}, "clean": {"rev-vdW-DF2": 0.66, "r²SCAN+rVV10": 0.64, "optB88-vdW": 0.77, "RPBE": 0.88}}, "top_above_the_free_molecule_eV": {"covered": {"rev-vdW-DF2": -0.22, "r²SCAN+rVV10": -0.38, "optB88-vdW": -0.17, "RPBE": 0.77, "range": "1.15 eV, 299% of their mean size (0.21 eV without RPBE)", "signs": "differ, but only by RPBE's"}, "clean": {"rev-vdW-DF2": -0.1, "r²SCAN+rVV10": -0.27, "optB88-vdW": -0.01, "RPBE": 0.76}}, "top_above_the_products_eV": {"covered": {"rev-vdW-DF2": 0.85, "r²SCAN+rVV10": 0.91, "optB88-vdW": 0.8, "RPBE": 0.75, "range": "0.16 eV, 19% of their mean size (0.11 eV without RPBE)"}, "clean": {"rev-vdW-DF2": 0.91, "r²SCAN+rVV10": 0.99, "optB88-vdW": 0.87, "RPBE": 0.81}}, "reaction_energy_eV": {"covered": {"rev-vdW-DF2": -0.14, "r²SCAN+rVV10": -0.21, "optB88-vdW": 0.04, "RPBE": 0.23, "range": "0.44 eV, 284% of their mean size (0.25 eV without RPBE)", "signs": "differ"}, "clean": {"rev-vdW-DF2": -0.25, "r²SCAN+rVV10": -0.35, "optB88-vdW": -0.1, "RPBE": 0.07}}, "rise_of_the_top_from_the_clean_face_eV": {"rev-vdW-DF2": -0.11, "r²SCAN+rVV10": -0.11, "optB88-vdW": -0.15, "RPBE": 0.01, "range": "0.16 eV, of values near zero (0.04 eV without RPBE)", "signs": "too near zero to tell"}, "rates": {"about": "By transition-state theory, at kT/h over the highest in free energy of the top and the two sides, with no tunnelling, diffusion or count of equivalent paths. Where two fragments meet, a constant is per site, and is to be multiplied by both coverages. The adsorbate's atoms vibrate harmonically on a rigid slab, with imaginary modes and those under 50 cm⁻¹ raised to that, which understates the entropy of what is loosely bound. They leave out the layer's own vibrations and the entropy of its arrangements.", "°C": [200, 300, 400], "forward": {"rev-vdW-DF2_zero_point_change_to_the_top_eV": -0.17, "rev-vdW-DF2_prefactor_over_the_top_at_300_°C_per_s": "1.2e+12", "log10_rate_constant_per_s": {"rev-vdW-DF2": [6.2, 7.3, 8.0], "r²SCAN+rVV10": [6.4, 7.4, 8.2], "optB88-vdW": [4.9, 6.2, 7.1], "RPBE": [3.4, 4.9, 6.0], "range": [3.0, 2.5, 2.2], "range_without_RPBE": [1.5, 1.2, 1.1]}}, "backward": {"rev-vdW-DF2_zero_point_change_to_the_top_eV": 0.01, "rev-vdW-DF2_prefactor_over_the_top_at_300_°C_per_s": "3.4e+13", "log10_rate_constant_per_s": {"rev-vdW-DF2": [4.3, 6.0, 7.2], "r²SCAN+rVV10": [3.7, 5.5, 6.8], "optB88-vdW": [4.9, 6.5, 7.6], "RPBE": [5.4, 6.9, 8.0], "range": [1.7, 1.4, 1.2], "range_without_RPBE": [1.2, 1.0, 0.8]}}, "from_the_gas": {"about": "Of an ideal gas that is trapped at every collision, and then either leaves or takes this step, on 15 sites a nm². It assumes a free way to where the path begins, which may be a ready hole in the layer, so the real chance may be orders of magnitude lower.", "collisions_per_site_and_s_at_10_Pa": [14000.0, 13000.0, 12000.0], "log10_chance_per_collision_if_the_way_in_is_free": {"rev-vdW-DF2": [-1.0, -1.4, -1.7], "r²SCAN+rVV10": [-0.1, -0.3, -0.6], "optB88-vdW": [-1.5, -1.8, -2.1], "RPBE": [-11.5, -10.1, -9.1], "range": [11.4, 9.8, 8.5], "range_without_RPBE": [1.4, 1.5, 1.5]}}}, "in_rev-vdW-DF2": {"apart": {"CH3OH*": "O to 1 Ru", "CH2OH*": "C to 2 Ru; H to 1 Ru; O to 1 Ru", "H*": "H to 3 Ru"}, "along_the_path": {"before": {"eV_against_the_top_on_the_structures_mesh": -0.64, "parting_C1–H4_Å": 1.1, "bonded": "O to 1 Ru"}, "top": {"eV_against_the_top_on_the_structures_mesh": 0.0, "parting_C1–H4_Å": 1.52, "bonded": "C to 1 Ru; H to 1 Ru; O to 1 Ru"}, "after": {"eV_against_the_top_on_the_structures_mesh": -0.74, "parting_C1–H4_Å": 2.73, "bonded": "C to 2 Ru; H to 1 Ru; H to 3 Ru; O to 1 Ru"}}, "at_the_top": {"bonds_to_the_slab_Å": {"C1–Ru(s)": [2.28], "H4–Ru(s)": [1.69], "O5–Ru(s)": [2.28]}, "own_bonds_Å": {"C1–H2": 1.1, "C1–H3": 1.09, "C1–O5": 1.44, "O5–H6": 0.98}, "bader_charge_e": -0.05, "bader_charges_e": {"C1": 0.28, "H2": 0.07, "H3": 0.09, "H4": -0.03, "O5": -1.04, "H6": 0.58}, "work_function_eV": {"the_layer_alone": 5.68, "with_it": 5.21}, "wavenumbers_cm-1": "949i 115 150 161 246 344 472 482 735 907 1073 1179 1289 1401 1796 2968 3042 3558", "to_the_nearest_spectators_Å": ["H6–F(l) 2.32", "H3–F(l) 2.44", "H2–F(l) 2.67"], "structure_Å": "C1 0.00 0.00 2.16; H2 -0.72 -0.02 2.99; H3 0.77 -0.76 2.34; H4 -1.25 -0.06 1.30; O5 0.65 1.29 2.12; H6 0.06 1.98 2.50; Ru(s) -0.33 -0.53 -0.04; Ru(s) 1.01 1.78 -0.08; F(l) 1.03 4.02 3.00; F(l) 2.75 -2.00 3.03; F(l) -2.91 1.51 2.93"}}, "doubts": ["The barrier to getting through the layer from the gas has no estimate here, and may be what limits this step."], "run_times": ["a search for a fragment's layers with the learned potential PET-MAD (96 atoms): 1,696 s on 16 vCPUs (AMD EPYC).", "anneals by molecular dynamics, and relaxations with a learned potential, and not DFT (76 atoms): 89 s on one shared H100.", "relaxations with a learned potential, and not DFT (76 atoms): 2 s on one shared H100.", "rev-vdW-DF2 relaxation of a slab in our DFT code, 4 runs (76 atoms): 71 to 138 s each on 16 vCPUs (AMD EPYC).", "rev-vdW-DF2 single point on a slab in our DFT code, with a search for lower electronic states, 3 runs (76 to 82 atoms): 54 to 234 s each on 16 vCPUs (AMD EPYC, Intel Xeon).", "a search for a fragment's poses with the learned potential PET-MAD (70 atoms): 134 s on 16 vCPUs (AMD EPYC).", "a search for a step's saddles with the learned potential PET-MAD, 2 runs (70 to 82 atoms): 579 to 1,181 s each on 16 vCPUs (AMD EPYC).", "a search for a fragment's poses among spectators with the learned potential PET-MAD (82 atoms): 432 s on 16 vCPUs (Intel Xeon).", "rev-vdW-DF2 search for a saddle and its ends in our DFT code, with the learned potential PET-MAD choosing the steps (82 atoms): 1,123 s on 16 vCPUs (AMD EPYC).", "r²SCAN+rVV10 single point on a slab in our DFT code, with a search for lower electronic states, 2 runs (76 to 82 atoms): 126 to 370 s each on 16 vCPUs (AMD EPYC, Intel Xeon).", "optB88-vdW single point on a slab in our DFT code, with a search for lower electronic states, 2 runs (76 to 82 atoms): 47 to 157 s each on 16 vCPUs (AMD EPYC, Intel Xeon).", "RPBE single point on a slab in our DFT code, with a search for lower electronic states, 2 runs (76 to 82 atoms): 32 to 92 s each on 16 vCPUs (AMD EPYC, Intel Xeon).", "rev-vdW-DF2 force constants of an adsorbate by finite differences in our DFT code (82 atoms): 643 s on 16 vCPUs (Intel Xeon)."]}